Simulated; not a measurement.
{"formula": "CsOH", "space_group": "Pnma", "property": "orbital make-up of the electronic states", "method": {"name": "r²SCAN, with Löwdin's projections of the states", "program": "our DFT code", "known_error": "In our tests on 61 crystals, our DFT code and VASP agreed within 0.05 eV on a centre and 1 point on a share nine times in ten, but another choice of orbitals often changes a share by 10 to 60% of itself, and typically moves a centre by 0.1 eV, or by 0.3 for an early metal's d and 0.7 for a metal's p."}, "notes": ["Our DFT code projects the states on free atoms' orbitals, made orthogonal by Löwdin's method, and our own script averages over energy, so counts and shares are approximate.", "A shell's centre is the mean energy of the middle 80% of its filled states, over all its element's atoms, and its marks are the means around their 10% and 90% points. Its count includes its share of the bonds, so a formally empty shell has one too.", "What a shell has below the lowest energy that is counted, as in the 2s bands of N, O and F, is left out, so its count can be short.", "Energies are from the valence-band top, and states are counted down to −12 eV, or −17 for Cs 5p. A shell may have gaps between its marks, so its centre is a mean and needn't be a level. Weight in a distant band can pull a mark far out, and the centre too.", "The shares of the highest filled and the lowest empty state are means over any states that are degenerate with them. Those within 0.3 eV can differ, since a flatter band nearby can outweigh that state.", "The empty d shell of Cs isn't projected on, so the other atoms' shares take in part of that weight.", "These states are calculated without spin–orbit coupling, which would split Cs 5p.", "The remaining notes are on the crystal's structure and ground state.", "The gap in r²SCAN is typically 20 to 30% too narrow, by our tests."], "caution": "Some of these results are doubtful; see the notes after them.", "values": {"filled_shells": {"Cs 5p": {"electrons_per_atom": 5.9, "centre_eV": -7.16, "lower_mark_eV": -7.8, "upper_mark_eV": -6.4}, "O 2p": {"electrons_per_atom": 5.2, "centre_eV": -1.15, "lower_mark_eV": -4.1, "upper_mark_eV": -0.1}, "H 1s": {"electrons_per_atom": 0.3, "centre_eV": -3.94, "lower_mark_eV": -5.8, "upper_mark_eV": -3.6}}, "shares_within_0.3_eV_of_the_valence_band_top_percent": {"O 2p": 94, "the rest": 6}, "shares_within_0.3_eV_of_the_conduction_band_bottom_percent": {"H 1s": 3, "O 2p": 1, "the rest": 96}, "shares_of_the_highest_filled_state_percent": {"O 2p": 97, "the rest": 3}, "shares_of_the_lowest_empty_state_percent": {"H 1s": 6, "O 2p": 2, "the rest": 92}}, "structure": {"cell": {"a": 4.502, "b": 4.332, "c": 11.414}, "sites": [["Cs", "4c", 0.2466, 0.25, 0.1117], ["O", "4c", 0.222, 0.25, 0.844], ["H", "4c", 0.377, 0.25, 0.7849]], "relaxed_in": "r²SCAN", "starting_structure": "a calculated one from the Materials Cloud three-dimensional crystals database, as copied in the data set Massive Atomic Diversity"}, "ground_state": {"method": "r²SCAN", "program": "our DFT code", "energy_above_hull_meV_per_atom": 0, "magnetic_order": "none"}, "notes_on_the_results": {"notes": ["The highest energy at which Cs 5p holds most of the states is −6.51 eV, and the next band begins 2.30 eV above that.", "The rest of the states lies in shells that aren't named, such as most elements' outer s, or in no orbital, as between the atoms. At the conduction-band bottom it is so large that the named shells are a poor description. Most metals' empty p shells aren't projected on, so their neighbours' counts and shares take in part of that weight."]}, "run_times": {"this_property": ["Our DFT code, r²SCAN single point with density of states (12 atoms, 108 k-points, 780-point k-mesh for the density of states): 11 s on 16 vCPUs (AMD EPYC)."]}}